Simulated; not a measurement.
{"formula": "Na4AlCr3O8", "space_group": "R-3m", "property": "Bader charges", "method": {"name": "r²SCAN+U (U = 1 eV on Cr), with Bader's analysis of the density", "program": "our DFT code", "known_error": "In our tests on over 100 crystals, our DFT code's and VASP's mean charges of an element differed by 0.01 e in the median, and by about 0.3 e at most, in perchlorates, where our DFT code's match a calculation with all the electrons."}, "notes": ["Sites are numbered by element in the order of the structure's list, and are given only where an element's atoms differ by 0.05 e or more.", "A Bader charge is not an oxidation state: in a salt it's usually smaller, and in an alloy it also counts how the atoms share the space.", "Our own script averages the atoms' charges, and gives any maximum of the density on a bond between two like atoms of a non-metal or metalloid to those atoms.", "The remaining notes are on the crystal's structure and ground state.", "In our tests on oxides, the gap in r²SCAN with a U missed measured ones by 0.5 eV on average, and was about as often too wide as too narrow.", "r²SCAN+U can choose the wrong magnetic order, or give one to a crystal that really has none."], "caution": "The crystal's structure or ground state is in some doubt; see the notes after the results.", "values": {"mean_charges_e": {"Na": 0.86, "Al": 2.57, "Cr": 1.82, "O": -1.43}, "charges_of_unlike_sites_e": {"O1": -1.34, "O2": -1.46}, "mean_basin_volumes_Å3": {"Na": 7.4, "Al": 3.3, "Cr": 7.8, "O": 12.9}}, "structure": {"cell": {"a": 5.905, "c": 15.869}, "sites": [["Na", "3a", 0, 0, 0], ["Na", "9e", 0.5, 0, 0], ["Al", "3b", 0, 0, 0.5], ["Cr", "9d", 0.5, 0, 0.5], ["O", "6c", 0, 0, 0.2333], ["O", "18h", 0.1615, 0.8385, 0.565]], "relaxed_in": "r²SCAN+U (U = 1 eV on Cr)", "starting_structure": "a calculated one from the Alexandria database"}, "ground_state": {"method": "r²SCAN+U", "program": "our DFT code", "energy_above_hull_meV_per_atom": 10, "magnetic_order": "antiferromagnetic", "kind_of_order_is_decided_in_this_method": false}, "notes_on_the_results": {"notes": ["The remaining notes are on the crystal's structure and ground state.", "The magnetic order is undecided, since the lowest states are too close to rank with confidence.", "In its magnetic order, a distortion shifts atoms by up to 0.01 Å, which is averaged out in the structure that is given."]}, "run_times": {"this_property": ["Our DFT code, r²SCAN+U single point with Bader charges (32 atoms, 160 k-points, spin-polarised): 2.6 min on 16 vCPUs (Intel Xeon)."]}}